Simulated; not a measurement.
{"formula": "Sb2Si3O9", "space_group": "P6_3/m", "property": "relaxed structure and formation energy", "method": {"name": "r²SCAN+rVV10", "program": "dft", "known_error": "On layered crystals in our tests, it missed measured formation enthalpies by 0.08 eV per atom and volumes by 1.9% on average. Its competing phases and elements may have used one too. Put on one zero, their energies agreed within 0.13 meV per atom in nine of ten, but about one magnetic run in fifty ended in another state."}, "notes": ["A learned potential took the relaxation's first steps, and DFT finished it. No distortion of lower symmetry was looked for, except any that an order of spins or orbitals brings, so the crystal may be unstable against one.", "The values with spin–orbit coupling rest on a further run, with no atom moved. All the others leave it out.", "The hull is built from a list of measured and predicted phases of these elements, in the same method. Most of those were relaxed by a learned potential and then loosely by DFT, which in a few left the potential's cell as it was.", "A label such as O1 counts that element's sites, in the structure's order.", "The formation energy is relative to rhombohedral Sb, diamond Si and O₂ molecules.", "Our list of phases has no other structure of this formula, so none was compared.", "The relaxed crystal is itself among the listed phases, one from the Materials Project.", "The gap in r²SCAN+rVV10 is typically 20 to 30% too narrow, by our tests."], "values": {"formation_energy_eV_per_atom": -2.486, "energy_above_hull_meV_per_atom": 0, "cohesive_energy_eV_per_atom": 5.75, "band_gap_eV": 4.65, "gap_is_direct": false, "least_direct_gap_eV": 4.9, "density_g_per_cm3": 4.18, "volume_Å3_per_atom": 13.39, "magnetic_order": "none", "formation_energy_with_spin_orbit_eV_per_atom": -2.48, "band_gap_with_spin_orbit_eV": 4.61, "least_direct_gap_with_spin_orbit_eV": 4.86, "dimensions_of_bonding": 2, "is_polar": false, "nearest_neighbours_Å": {"Si–O": 1.61, "Sb–O": 1.99}, "neighbours": {"Sb": "6 O (3 at 1.99 and 3 at 2.83 Å) [SbO₃ trigonal pyramid; 3 more O at 3.30 Å]", "Si": "4 O (2 at 1.61, 1 at 1.63 and 1 at 1.64 Å) [SiO₄ tetrahedron]", "O1": "2 Si at 1.63 and 1.64 Å (132° apart)", "O2": "1 Si at 1.61 Å and 2 Sb at 1.99 and 2.83 Å"}, "shortest_distances_of_other_pairs_Å": {"Si–Si": 2.99, "Sb–Si": 3.4, "Sb–Sb": 3.99}, "lowest_mixture_of_other_formulas": [{"formula": "SiO2", "space_group": "P3_221", "share_of_atoms": 0.643, "formation_energy_eV_per_atom": -3.055, "structure_is_from": "the Materials Project"}, {"formula": "Sb2O3", "space_group": "Pccn", "share_of_atoms": 0.357, "formation_energy_eV_per_atom": -1.449, "structure_is_from": "the Materials Project"}], "energy_above_that_mixture_meV_per_atom": -4}, "structure": {"cell": {"a": 6.879, "c": 9.147}, "sites": [["Sb", "4f", "1/3", "2/3", 0.0188], ["Si", "6h", 0.2799, 0.0753, 0.25], ["O", "6h", 0.0656, 0.8189, 0.25], ["O", "12i", 0.0995, 0.678, 0.6038]], "relaxed_in": "r²SCAN+rVV10", "before_relaxation": {"source": "a calculated one from the Materials Project", "space_group": "P6_3/m", "cell": {"a": 6.894, "c": 9.267}, "sites": [["Sb", "4f", "1/3", "2/3", 0.0154], ["Si", "6h", 0.2797, 0.0748, 0.25], ["O", "6h", 0.0652, 0.8194, 0.25], ["O", "12i", 0.1, 0.6783, 0.6056]]}}, "notes_on_the_results": {"notes": ["Through its 6 O, Sb shares edges with 3 Sb, and corners with 6 Si. Through its 4 O, Si shares corners with 4 Sb and 2 Si (Si–O–Si 132°).", "The strongest bonds, judged by their lengths, form layers, and the shortest contact between those is Sb–O at 2.83 Å.", "The Sb₂O₃ in the mixture lies 4 meV per atom below its usual form, which is in space group Fd-3m (COD 9007609).", "No moments survive from a start with parallel spins.", "The band gap is indirect, from Γ to K. The least direct gap lies at a point near k = (0.31, 0.08, 0). Here k is in the reciprocal axes of the conventional cell."]}, "run_times": {"relaxation_and_ground_state": ["The learned potential PET-MAD, first guess at the structure, which DFT may not use (28 atoms): 11 s on 4 vCPUs (AMD EPYC).", "r²SCAN+rVV10 single point (28 atoms, 48 k-points, spin-polarised): 9 s on 16 vCPUs (AMD EPYC).", "r²SCAN+rVV10 single point (28 atoms, 3×3×3 k-mesh): 11 s on 4 vCPUs (AMD EPYC).", "r²SCAN+rVV10 relaxation, 2 runs (28 atoms): 11 s (48 k-points, 8 steps) and 15 s (144 k-points, 2 steps) on 16 vCPUs (AMD EPYC).", "r²SCAN+rVV10 single point with band energies, 3 runs (28 atoms, 48 k-points): from 11 s (bands at 22 k-points) to 13 s (bands at 14 k-points) on 16 vCPUs (AMD EPYC), summing to 37 s.", "r²SCAN+rVV10+SOC single point with band energies (28 atoms, 3×3×3 k-mesh, bands at 12 k-points): 24 s on 16 vCPUs (AMD EPYC).", "Together these used 27 vCPU-minutes."]}}